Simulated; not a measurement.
{"formula": "SrLaMnO4", "space_group": "I4mm", "property": "relaxed structure and formation energy", "method": {"name": "r²SCAN+U (U = 1.7 eV on Mn)", "program": "dft", "known_error": "On oxides and halides with a U in our tests, it missed measured formation enthalpies by 0.03 eV per atom and volumes by 1% on average. Its competing phases and elements may have used one too. Put on one zero, their energies agreed within 0.13 meV per atom in nine of ten, but about one magnetic run in fifty ended in another state."}, "notes": ["A learned potential took the relaxation's first steps, and DFT finished it. No distortion of lower symmetry was looked for, except any that an order of spins or orbitals brings, so the crystal may be unstable against one.", "The hull is built from a list of measured and predicted phases of these elements, in the same method. Most of those were relaxed by a learned potential and then loosely by DFT, which in a few left the potential's cell as it was.", "The energies of the metals with a U, and of O₂, F₂ and Cl₂, each have a shift that is fitted to measured formation enthalpies.", "The states at the Fermi level are averaged over about 0.1 eV.", "A label such as O1 counts that element's sites, in the structure's order.", "The formation energy is relative to fcc Sr (ferromagnetic in r²SCAN, unlike the real metal; the moments lower that metal by about 8 meV per Sr atom), double hcp La, Mn's fitted energy and O₂'s fitted energy.", "The relaxed crystal is itself among the listed phases, one from the Materials Project.", "r²SCAN+U can choose the wrong magnetic order, or give one to a crystal that really has none."], "caution": "Some of these results are doubtful; see the notes after them.", "structure": {"cell": {"a": 3.847, "c": 12.774}, "sites": [["Sr", "2a", 0, 0, 0], ["La", "2a", 0, 0, 0.2856], ["Mn", "2a", 0, 0, 0.639], ["O", "2a", 0, 0, 0.4682], ["O", "2a", 0, 0, 0.8093], ["O", "4b", 0, 0.5, 0.1469]], "relaxed_in": "r²SCAN+U (U = 1.7 eV on Mn)", "before_relaxation": {"source": "a calculated one from the Alexandria database", "space_group": "I4mm", "cell": {"a": 3.932, "c": 12.613}, "sites": [["Sr", "2a", 0, 0, 0], ["La", "2a", 0, 0, 0.2836], ["Mn", "2a", 0, 0, 0.6398], ["O", "2a", 0, 0, 0.4677], ["O", "2a", 0, 0, 0.8078], ["O", "4b", 0, 0.5, 0.1472]]}}, "values": {"formation_energy_eV_per_atom": -3.033, "energy_above_hull_meV_per_atom": 1, "band_gap_eV": 0.0, "states_at_fermi_level_per_eV_per_atom": 0.14, "unenhanced_sommerfeld_coefficient_mJ_per_K2_per_mol_of_atoms": 0.34, "density_g_per_cm3": 6.07, "volume_Å3_per_atom": 13.5, "magnetic_order": "ferromagnetic", "kind_of_order_is_decided_in_this_method": false, "net_moment_μB_per_formula_unit": 4.0, "dimensions_of_bonding": 3, "is_polar": true, "nearest_neighbours_Å": {"Mn–O": 1.93, "La–O": 2.33, "Sr–O": 2.44}, "neighbours": {"Sr": "9 O (1 at 2.44, 4 at 2.69 and 4 at 2.75 Å)", "La": "9 O (1 at 2.33, 4 at 2.62 and 4 at 2.74 Å)", "Mn": "6 O (4 at 1.93 and 2 at 2.18 Å) [MnO₆ octahedron, uneven bonds]", "O1": "1 Mn at 2.18 Å, 1 La at 2.33 Å and 4 Sr at 2.75 Å", "O2": "1 Mn at 2.18 Å, 1 Sr at 2.44 Å and 4 La at 2.74 Å", "O3": "2 Mn at 1.93 Å (174° apart), 2 La at 2.62 Å and 2 Sr at 2.69 Å"}, "shortest_distances_of_other_pairs_Å": {"Sr–Mn": 3.25, "La–Mn": 3.3, "Sr–La": 3.65, "Sr–Sr": 3.85, "La–La": 3.85, "Mn–Mn": 3.85}, "lowest_mixture_of_other_formulas": [{"formula": "Sr4Mn2O7", "space_group": "P2_1/c", "share_of_atoms": 0.464, "formation_energy_eV_per_atom": -2.769, "structure_is_by_analogy": true}, {"formula": "LaMnO3", "space_group": "Pnma", "share_of_atoms": 0.357, "formation_energy_eV_per_atom": -3.01, "structure_is_from": "the Materials Project"}, {"formula": "La2O3", "space_group": "P-3m1", "share_of_atoms": 0.179, "formation_energy_eV_per_atom": -3.771, "structure_is_from": "the Materials Project"}], "energy_above_that_mixture_meV_per_atom": 1}, "notes_on_the_results": {"notes": ["Through its 9 O, Sr shares faces with 4 Sr, 1 La and 4 Mn, edges with 4 La, and corners with 4 Sr, 4 La and 1 Mn. Through its 9 O, La shares faces with 1 Sr, 4 La and 4 Mn, edges with 4 Sr, and corners with 4 Sr, 4 La and 1 Mn. Through its 6 O, Mn shares faces with 4 Sr and 4 La, and corners with 1 Sr, 1 La and 4 Mn (Mn–O–Mn 174°).", "Another structure of this formula, one from our own calculations in space group Cmmm, lies 4 meV per atom below the crystal, which counts as a tie, and has nearly the same volume.", "The magnetic order is undecided, since the lowest states are too close to rank with confidence.", "The Mn ions lie on a symmetry axis and, by a rough count from the net moment, may have their d level partly filled, and no run started from a Jahn–Teller distortion that alternates from ion to ion. So r²SCAN+U could have missed a gap that needs such a distortion, or an order of the orbitals or charges.", "Occupations of the d shells' natural orbitals, out of 1 for each spin, with U = 1.7 eV on Mn: Mn, majority 1.00, 0.99 × 2, 0.89, 0.60 and minority 0.21, 0.17, 0.09, 0.07 × 2.", "The electrons with a U may settle in several states, and this is the lowest that a search found in this cell.", "Its electrons could fill whole bands, but these overlap the next by at least 1.44 eV.", "The crystal comes out as a metal with its U, which suits insulators: a U favours moments, and an order of charges or orbitals that would open a gap can be missed."]}, "run_times": {"relaxation_and_ground_state": ["The learned potential PET-OMat, first guess at the structure, which DFT may not use (7 atoms): 8 s on 4 vCPUs (Intel Xeon).", "r²SCAN+U single point, 10 runs (spin-polarised): from 7 s (7 atoms, 75 k-points, light settings) to 29 s (7 atoms, 972 k-points) on 4 vCPUs (AMD EPYC), summing to 2.9 min.", "r²SCAN+U single point, 4 runs (spin-polarised): from 11 s (14 atoms, 144 k-points, light settings) to 97 s (14 atoms, 512 k-points) on 16 vCPUs (AMD EPYC), summing to 2.7 min.", "r²SCAN+U search for the lowest filling of the orbitals, 2 runs (7 atoms, 32 k-points, spin-polarised, light settings): 7 to 9 s each on 4 vCPUs (AMD EPYC).", "r²SCAN+U relaxation, 5 runs (spin-polarised): from 16 s (7 atoms, 400 k-points, 7 steps) to 42 s (14 atoms, 512 k-points, 7 steps) on 16 vCPUs (AMD EPYC), summing to 2.2 min.", "r²SCAN+U single point with band energies (7 atoms, 1,024 k-points, bands at 210 k-points, spin-polarised): 20 s on 16 vCPUs (AMD EPYC).", "r²SCAN+U single point with band energies (7 atoms, 1,024 k-points, bands at 13 k-points, spin-polarised): 34 s on 4 vCPUs (AMD EPYC).", "Together these used 98 vCPU-minutes."]}}